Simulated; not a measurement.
{"formula": "ZrN", "space_group": "Fm-3m", "property": "the elastic constants, and the bulk, shear and Young's moduli", "method": {"name": "small strains, starting from the crystal as relaxed in SCAN", "program": "VASP 6.6.1", "run_in": "SCAN", "as_run": ["VASP strained the relaxed crystal, in SCAN."], "in_general": "The cell is strained slightly along each independent direction, its atoms are relaxed, and the elastic constants are read from the stresses, in the ground state's own method and magnetic order. The moduli are Hill's means for a dense polycrystal at 0 K. They say how a perfect crystal gives at first, and nothing of when it yields or breaks. Our DFT code, VASP or ABINIT gives the forces and stresses, and our own scripts fit the constants to them. Outside our DFT code they also relax the atoms, and they correct VASP's stress for its cutoff."}, "notes": ["VASP strained the relaxed crystal, in SCAN."], "values": {"bulk_modulus_in_GPa": 264, "shear_modulus_in_GPa": 157, "Young's_modulus_in_GPa": 393}, "structure": {"cell": {"a": 4.584}, "sites": [["Zr", "4a", 0, 0, 0], ["N", "4b", 0.5, 0.5, 0.5]], "relaxed_in": "SCAN", "starting_structure": "a measured one from the Crystallography Open Database"}, "notes_on_the_results": {"notes": ["Elastic constants in GPa (atoms relaxed under strains of about 2%): C₁₁ = 558, C₁₂ = 117, C₄₄ = 125.", "A polycrystal, by Hill's mean: bulk modulus 264 GPa, shear modulus 157 GPa, Young's modulus 393 GPa, Poisson's ratio 0.25."]}, "run_times": {"this_calculation": ["The learned potential PET-OMat, finite-difference Hessian to precondition DFT's relaxation, 2 runs (2 atoms): 1 s each on 4 vCPUs (AMD EPYC).", "VASP, SCAN relaxation in a fixed cell for the elastic constants, 2 runs (2 atoms, 25×25×25 k-mesh, 1 step): 3.5 to 5.3 min each on 16 vCPUs (AMD EPYC).", "Together these used 2.3 vCPU-hours."]}}